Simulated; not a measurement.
{"property": "how strain changes a hop's barrier", "host": "wurtzite AlN", "formula": "AlN", "defect": "an interstitial Zn", "symbol": "Zn_i", "method": "Plane-wave PAW DFT, in a supercell of 160 sites with one k-point away from Γ, Gaussian smearing of 0.01 eV and no symmetry, at 0 K and without vibrations, dispersion or spin–orbit coupling. The starts are the lowest form and the highest saddle of the lowest path for long-range travel that a search with elastic bands had found in r²SCAN, without strain and with an older build. r²SCAN relaxed the atoms to 0.005 eV/Å without strain, and to 0.01 at each strain of the series. The saddle, to twice those forces, came from a minimum-mode search that tested its curvature and order once but not its ends, and was mostly followed by relaxations across that mode and our own Newton steps along it. HSE06 and PBEsol each moved the atoms again, without strain. Each method has its own lattice and elastic constants, and its cutoff's middle is 570 eV in r²SCAN, 510 eV in HSE06 and 510 eV in PBEsol. Each relaxed cell was searched for lower electronic states. A strained one starts from the unstrained structure and magnetic order, so another form may come lower under strain. Dipoles come from the stress less the perfect supercell's, averaged over the defect's own symmetry. Charged formation energies have Kumagai and Oba's correction, with r²SCAN's static permittivity and its slope in the strain. Their dipoles take the band edge's own slope, in place of the program's estimated offset. A barrier is a plain difference of energies.", "known_error": "This kind missed its check against measurements. The main methods missed five measured migration volumes, all small, by 93% of their mean size on average. Only one was in a host with a gap, germanium, where r²SCAN has the right sign but over twice the size. No saddle's anisotropy was checked. A migration volume can depend on the supercell's size, mostly in oxides and Ge. In r²SCAN a larger supercell changed 13 of 77 migration volumes by over 10% and 0.5 Å³, with a median of 19% among those. Ten of them were among the 32 in oxides, and two among the five in Ge.", "definitions": "Strain and stress are positive in tension. The conventional cell's a lies along x and its b in the plane of x and y, and tensors are listed as xx, yy, zz, yz, xz and xy. The elastic dipole is minus the formation energy's slope in the strain, with the atoms' chemical potentials fixed. The relaxation volume is that energy's slope in the pressure, where 1 Å³ is 6.24 meV/GPa. It's the crystal's change of volume at a fixed number of sites. An atom's listed neighbours are only its nearest, and may leave out bonds that are over about a tenth longer. A charged defect's values depend on where its electrons go, and have the Fermi level tied to the valence band's top unless they name the conduction band. Where a strain splits either edge, dipoles and slopes take its mean. The barrier is the saddle's energy over the lowest form's, which needn't lie beside it, and leaves out the defect's formation. The migration dipole is the saddle's less the mean over the lowest form's orientations, and a positive migration volume means that pressure raises the barrier. Under biaxial strain the crystal is a film on the named plane with a free face, and under uniaxial stress a bar along the named direction with free sides, both by linear elasticity. Slopes are for the printed orientation under each equivalent plane or direction. The series takes at each sign the one that lowers the energy most, as if the defect could turn, and does so for the form and the saddle separately, so it gives the easiest copy of this hop, which needn't be enough for long-range travel. The barrier's slopes hold only while a strain splits the lowest form's orientations by less than kT.", "notes": ["Another form lay within 0.15 eV of the lowest, and could fall below it under strain.", "This charge needn't be the stable one at a given Fermi level.", "Without strain, one such path runs only within one plane, or any equivalent one, and the search found none as low that spreads further."], "host_crystal": {"space_group": "P6_3mc", "a_b_c_Å": {"r²SCAN": [3.107, 3.107, 4.979], "HSE06": [3.105, 3.105, 4.968], "PBEsol": [3.113, 3.113, 4.982]}, "volume_per_atom_Å3": {"r²SCAN": 10.41, "HSE06": 10.37, "PBEsol": 10.45}, "bulk_modulus_GPa": {"r²SCAN": 210, "HSE06": 212, "PBEsol": 200}, "elastic_constants_in_r²SCAN_GPa": {"C11": 407, "C12": 137, "C13": 105, "C33": 383, "C44": 123, "C66": 135}, "band_gap_eV": {"r²SCAN": 4.91, "HSE06": 5.62, "PBEsol": 4.11}, "gap_under_pressure_meV_per_GPa": {"r²SCAN": 42.1, "HSE06": 43.7, "PBEsol": 41.2}}, "lowest_form": {"charge": 2, "net_spin_μB": 0, "structure_in_r²SCAN": {"point_group_within_0.1_Å": "m", "in_words": "One Zn lies between the sites, with 1 N at 1.88 Å, 4 N at 2.20 to 2.22 Å and 5 Al at 2.33 to 2.47 Å. One Al lies between the sites, with 4 N at 1.79 to 2.00 Å, 1 Zn at 2.33 Å and 3 Al at 2.51 to 2.59 Å. A site of Al, which in the perfect crystal has 4 neighbours at a mean 1.89 Å, is empty, with 3 N at 1.91 to 2.03 Å and 1 N at 2.21 Å from its middle. The host's other largest moves are N by 0.31 Å.", "nearest_atoms_Å": ["Al 0.46 -0.27 -0.92", "Zn -0.81 0.47 0.90", "N 2.00 -1.16 -0.70", "N 0.34 -0.20 2.23", "N -1.22 -1.06 -0.63", "N 0.31 1.59 -0.63", "N 0.37 -0.22 -2.92", "N -1.17 2.43 1.86", "N -2.69 -0.20 1.86", "Al -1.25 2.62 -0.09", "Al -2.89 -0.23 -0.09", "Al 0.43 1.64 2.67", "Al -1.20 -1.20 2.67", "Al 2.06 -1.20 -2.61", "Al -1.30 -1.15 -2.58", "Al 0.34 1.71 -2.58"]}, "Bader_charges_and_volumes_in_r²SCAN": "Zn +0.93 e and 9.0 Å³; Al +2.49 e and 3.5 Å³; the perfect host's Al +2.50 e and 3.7 Å³; the perfect host's N -2.50 e and 17.1 Å³", "elastic_dipole_eV": {"r²SCAN": [9.7, 8.4, 27.2, -0.9, 1.5, -1.1], "HSE06": [9.4, 8.2, 26.6, -0.9, 1.5, -1.1], "PBEsol": [9.3, 8.0, 26.0, -0.8, 1.4, -1.1]}, "relaxation_volume_Å3": {"r²SCAN": 12.1, "HSE06": 11.7, "PBEsol": 12.2}, "relaxation_volume_with_the_Fermi_level_at_the_conduction_band_Å3": {"r²SCAN": 25.6, "HSE06": 25.7, "PBEsol": 25.4}}, "saddle": {"charge": 2, "net_spin_μB": 0, "structure_in_r²SCAN": {"point_group_within_0.1_Å": "m", "in_words": "One Zn lies between the sites, with 2 N at 1.76 to 1.86 Å and 2 Al at 2.19 to 2.31 Å. One Al lies between the sites, with 4 N at 1.82 to 2.00 Å, 1 Zn at 2.19 Å and 3 Al at 2.45 to 2.57 Å. A site of Al, which in the perfect crystal has 4 neighbours at a mean 1.89 Å, is empty, with 3 N at 1.93 to 1.99 Å and 1 N at 2.42 Å from its middle. The host's other largest moves are N by 0.52 Å and Al by 0.35 Å.", "nearest_atoms_Å": ["Al 0.00 0.37 -1.05", "Zn 0.00 -0.57 0.93", "N 0.00 0.17 2.53", "N 1.59 1.12 -0.62", "N -1.59 1.12 -0.62", "N 0.00 -1.59 -0.62", "N 0.00 0.24 -2.91", "Al 0.00 -1.74 2.92", "Al 1.74 1.20 -2.56", "Al -1.73 1.20 -2.56", "Al 0.00 -1.70 -2.57"]}, "Bader_charges_and_volumes_in_r²SCAN": "Zn +0.84 e and 10.8 Å³; Al +2.48 e and 3.3 Å³", "elastic_dipole_eV": {"r²SCAN": [9.1, 9.7, 37.5, -1.7, 0.0, 0.0], "HSE06": [8.7, 9.2, 37.1, -1.4, 0.0, 0.0], "PBEsol": [8.6, 9.3, 35.6, -1.7, 0.0, 0.0]}, "relaxation_volume_Å3": {"r²SCAN": 15.3, "HSE06": 14.8, "PBEsol": 15.2}, "relaxation_volume_with_the_Fermi_level_at_the_conduction_band_Å3": {"r²SCAN": 28.7, "HSE06": 28.8, "PBEsol": 28.5}}, "hop": {"largest_moves_between_its_ends": "Zn by (2.3, 0.0, 0.0) Å", "barrier_eV": {"r²SCAN": 0.8, "HSE06": 0.88, "PBEsol": 0.75}, "migration_dipole_eV": {"r²SCAN": [0.0, 0.6, 10.2, -1.7, 0.0, 0.0], "HSE06": [-0.2, 0.4, 10.5, -1.4, 0.0, 0.0], "PBEsol": [-0.1, 0.6, 9.6, -1.7, 0.0, 0.0]}, "migration_volume_Å3": {"r²SCAN": 3.1, "HSE06": 3.0, "PBEsol": 3.0}, "slopes_of_the_barrier": {"meV_per_%_of_biaxial_strain": {"(0 0 1)": {"r²SCAN": 50, "HSE06": 59, "PBEsol": 53}}, "meV_per_%_of_strain_under_uniaxial_stress": {"[1 0 0]": {"r²SCAN": 22, "HSE06": 24, "PBEsol": 23}, "[1 1 0], [0 1 0]": {"r²SCAN": 16, "HSE06": 19, "PBEsol": 16}}}, "classical_rates_with_an_assumed_prefactor_of_1e13_per_s": {"at_400_°C": {"log10_of_hops_per_s": {"r²SCAN": 7.0, "HSE06": 6.4, "PBEsol": 7.4}, "factor_at_1_GPa_of_pressure": {"r²SCAN": 0.72, "HSE06": 0.72, "PBEsol": 0.72}, "range_of_the_methods_in_decades": 1.0}, "at_1000_°C": {"log10_of_hops_per_s": {"r²SCAN": 9.8, "HSE06": 9.5, "PBEsol": 10.0}, "factor_at_1_GPa_of_pressure": {"r²SCAN": 0.84, "HSE06": 0.84, "PBEsol": 0.84}, "range_of_the_methods_in_decades": 0.5}}}, "agreement_of_the_methods": "Each of the defect's volumes and slopes has 3 methods. Of the 8 that aren't close to zero, they agree on every sign, and their range is a median 3% of the largest size.", "series_in_r²SCAN": {"hydrostatic_pressure": {"volume_change_%": [-1.5, 0.0, 1.5], "pressure_GPa": [3.24, 0.0, -3.05], "lowest_form": {"mean_distance_from_Zn_to_its_1_nearest_N_Å": [1.874, 1.879, 1.883]}, "saddle": {"mean_distance_from_Zn_to_its_2_nearest_N_Å": [1.805, 1.809, 1.813]}, "barrier_eV": [0.866, 0.805, 0.744]}, "biaxial_strain_on_(0 0 1)": {"strain_%": [-2.0, -1.0, 0.0, 1.0, 2.0], "stress_GPa": [-10.58, -5.08, 0.0, 4.68, 8.97], "volume_change_per_unit_strain": 1.45, "lowest_form": {"mean_distance_from_Zn_to_its_1_nearest_N_Å": [1.856, 1.867, 1.879, 1.89, 1.903]}, "saddle": {"mean_distance_from_Zn_to_its_2_nearest_N_Å": [1.812, 1.811, 1.809, 1.808, 1.807]}, "barrier_eV": [0.693, 0.752, 0.805, 0.851, 0.888]}, "uniaxial_stress_along_[1 0 0]_unless_another_is_named": {"strain_%": [-1.0, 0.0, 1.0], "stress_GPa": [-3.56, 0.0, 3.39], "volume_change_per_unit_strain": 0.52, "lowest_form": {"direction": ["[1 1 0]", null, "[1 0 0]"], "mean_distance_from_Zn_to_its_1_nearest_N_Å": [1.876, 1.879, 1.883]}, "saddle": {"direction": ["[1 0 0]", null, "[1 1 0]"], "mean_distance_from_Zn_to_its_2_nearest_N_Å": [1.809, 1.809, 1.808]}, "barrier_eV": [0.799, 0.805, 0.828]}}, "run_times": ["r²SCAN relaxation and search for lower states of the perfect supercell, in the DFT code (160 atoms): 79 s on 8 vCPUs (AMD EPYC).", "r²SCAN relaxation and search for lower states, in the DFT code (161 atoms): 144 s on 8 vCPUs (AMD EPYC).", "r²SCAN relaxations and searches for lower states under strain of the perfect supercell, in the DFT code, 4 runs (160 atoms): 119 to 241 s each on 8 vCPUs (AMD EPYC).", "r²SCAN relaxations and searches for lower states under strain, in the DFT code (161 atoms): 975 s on 8 vCPUs (AMD EPYC).", "r²SCAN saddle search and search for lower states, in the DFT code (161 atoms): 470 s on 8 vCPUs (AMD EPYC).", "r²SCAN saddle searches and searches for lower states under strain, in the DFT code (161 atoms): 754 s on 8 vCPUs (AMD EPYC).", "HSE06 relaxation and search for lower states of the perfect supercell, in the DFT code (160 atoms): 27 s on one H200.", "HSE06 relaxation and search for lower states, in the DFT code (161 atoms): 22 s on one H200.", "HSE06 saddle search and search for lower states, in the DFT code (161 atoms): 28 s on one H200.", "PBEsol relaxation and search for lower states of the perfect supercell, in the DFT code (160 atoms): 36 s on 8 vCPUs (AMD EPYC).", "PBEsol relaxation and search for lower states, in the DFT code (161 atoms): 56 s on 8 vCPUs (AMD EPYC).", "PBEsol saddle search and search for lower states, in the DFT code (161 atoms): 59 s on 8 vCPUs (AMD EPYC)."]}